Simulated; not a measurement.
{"formula": "CuAlSe2", "space_group": "I-42d", "property": "the gap in a hybrid whose exact exchange follows the crystal's screening at every distance", "method": {"name": "a range-separated dielectric-dependent hybrid, starting from the crystal as relaxed in r²SCAN", "program": "dft", "run_in": "DD-RSH-CAM with spin–orbit coupling", "in_general": "DD-RSH-CAM (Chen et al., 2018, Phys. Rev. Materials 2, 073803) has full exact exchange at short range, and at long range a share 1/ε∞, by r²SCAN. Elements beyond Ni bring spin–orbit coupling, except beside some lanthanides. Zero-point motion is omitted. On 37 semiconductors without O or Cu, at measured cells, its mean error was 0.16 eV, and plain HSE06's 0.22. Many oxides' gaps are 0.5 to 1 eV too wide. The DFT code gives the permittivity, the screening and the levels. Our own scripts fit the range, and find the band edges, taking levels between the k-mesh's points from a like hybrid of shorter range.", "caveats": ["In our tests DD-RSH-CAM gives Cu₂O its measured gap, but makes those of CuCl, CuBr and CuI 0.5 to 0.8 eV too wide."]}, "notes": ["The DFT code calculated the crystal as relaxed in r²SCAN, with no atom moved, and made its orbitals self-consistent in the dielectric-dependent hybrid DD-RSH-CAM. Here its share of exact exchange falls from 100% at short range to 14.4% at long range, and the rest is PBE's. The share is half way down when two electrons are 0.39 Å apart.", "In our tests DD-RSH-CAM gives Cu₂O its measured gap, but makes those of CuCl, CuBr and CuI 0.5 to 0.8 eV too wide."], "structure": {"cell": {"a": 5.595, "c": 11.049}, "sites": [["Cu", "4a", 0, 0, 0], ["Al", "4b", 0, 0, 0.5], ["Se", "8d", 0.2526, 0.25, 0.125]], "relaxed_in": "r²SCAN", "starting_structure": "a measured one from the Crystallography Open Database"}, "values": {"band_gap_by_DD-RSH-CAM_in_eV": 2.97, "excess_of_the_least_direct_gap_over_the_band_gap_by_DD-RSH-CAM_in_eV": 0, "electronic_permittivity_by_r²SCAN": 6.95, "inverse_range_of_the_screening_in_Å⁻¹": 1.22}, "notes_on_the_results": {"notes": ["The share at long range is the inverse of the electronic permittivity, which by perturbation theory in r²SCAN is 6.95, the mean of the principal values 6.91, 6.97 and 6.97.", "The inverse range, μ = 1.22 Å⁻¹, is fitted to the screening, as calculated at 710 wavevectors in the random-phase approximation on r²SCAN's bands.", "Band gap in DD-RSH-CAM, with spin–orbit coupling: 2.97 eV, direct, at Γ. Without the coupling the band gap is 3.04 eV."]}, "run_times": {"this_calculation": ["r²SCAN DFPT permittivity and Born charges with their ground state (8 atoms, 147 k-points, 147-point k-mesh for the density and further k-points of its own for the field's response): 68 s on 16 vCPUs (Intel Xeon).", "RPA@r²SCAN dielectric matrix at one q-point with its ground state (8 atoms, 4 k-points, 721 empty bands, 150 eV screening cutoff): 20 s on 16 vCPUs (Intel Xeon).", "DD-RSH-CAM single point (8 atoms, 5×5×5 k-mesh): 41 s on 16 vCPUs (AMD EPYC).", "DD-RSH-CAM's screened stand-in single point with band energies (8 atoms, 5×5×5 k-mesh, bands at 4 k-points): 2.0 min on 16 vCPUs (Intel Xeon).", "r²SCAN+SOC single point with band energies (8 atoms, 32 k-points, with a search for the band edges over many further k-points): 33 s on 16 vCPUs (Intel Xeon).", "DD-RSH-CAM+SOC single point (8 atoms, 5×5×5 k-mesh): 6.3 min on 16 vCPUs (Intel Xeon).", "Together these used 2.9 vCPU-hours."]}}